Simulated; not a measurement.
{"formula": "Na2CdBr4", "space_group": "Cmmm", "property": "spin–orbit splittings at the band edges", "method": {"name": "r²SCAN with spin–orbit coupling", "program": "dft", "known_error": "In our tests on 11 semiconductors with no atom heavier than tellurium, r²SCAN's split-off energies were typically 5% under the measured ones (in Carrier and Wei, arXiv:cond-mat/0403409), while its gaps are usually too narrow, and its spin splittings have had only one test against measurement (Sakano et al., arXiv:1205.3005)."}, "notes": ["The bands, and so the gap, were made self-consistent with spin–orbit coupling, with no atom moved.", "The crystal has an inversion, which with time reversal keeps every level twofold, so no band's spins are split.", "Coordinates of k are in the reciprocal axes of the conventional cell.", "The remaining notes are on the crystal's structure and ground state.", "The gap of a halide in r²SCAN+rVV10 is typically 25 to 35% too narrow, by our tests."], "values": {"r²SCAN_gap_without_the_coupling_eV": 3.8, "r²SCAN_gap_with_the_coupling_eV": 3.69, "valence_top_at": "zone-boundary point k = (0, 1, 0.5)", "conduction_bottom_at": "Γ", "valence_spin_splitting_meV": 0, "valence_spin_splitting_coefficient_α_eV_Å": 0, "conduction_spin_splitting_meV": 0, "conduction_spin_splitting_coefficient_α_eV_Å": 0}, "structure": {"cell": {"a": 8.31, "b": 11.697, "c": 4.069}, "sites": [["Na", "4e", 0.25, 0.25, 0], ["Cd", "2c", 0.5, 0, 0.5], ["Br", "4g", 0.2673, 0, 0], ["Br", "4j", 0, 0.2618, 0.5]], "relaxed_in": "r²SCAN+rVV10", "starting_structure": "a calculated one, made by putting other elements into a structure from the Materials Project or the Crystallography Open Database and relaxing it with the learned potential PET-OMat"}, "ground_state": {"method": "r²SCAN+rVV10", "program": "dft", "energy_above_hull_meV_per_atom": 5, "magnetic_order": "none"}, "notes_on_the_results": {"notes": ["Without the coupling, neither edge is a threefold level that lies clear of the other bands, so no split-off energy is given."]}, "run_times": {"this_property": ["r²SCAN single point, 2 runs (7 atoms): 6 s (54 k-points) and 16 s (224 k-points) on 4 vCPUs (Intel Xeon).", "r²SCAN single point with band energies, 2 runs (7 atoms, 54 k-points): 11 s (bands at 15 k-points) and 18 s (bands at 77 k-points) on 4 vCPUs (Intel Xeon).", "r²SCAN+SOC single point with band energies (7 atoms, 54 k-points, with a search for the band edges over many further k-points): 9 s on 16 vCPUs (Intel Xeon).", "Together these used 5.8 vCPU-minutes."]}}